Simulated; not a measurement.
{"formula": "Sc4Zr3O12", "space_group": "P1", "property": "spin–orbit splittings at the band edges", "method": {"name": "r²SCAN with spin–orbit coupling", "program": "dft", "known_error": "In our tests on 11 semiconductors with no atom heavier than tellurium, r²SCAN's split-off energies were typically 5% under the measured ones (in Carrier and Wei, arXiv:cond-mat/0403409), while its gaps are usually too narrow, and its spin splittings have had only one test against measurement (Sakano et al., arXiv:1205.3005)."}, "notes": ["The bands, and so the gap, were made self-consistent with spin–orbit coupling, with no atom moved.", "Coordinates of k are in the reciprocal axes of the conventional cell.", "The remaining notes are on the crystal's structure and ground state.", "The gap in r²SCAN is typically 20 to 30% too narrow, by our tests."], "structure": {"cell": {"a": 6.148, "b": 6.172, "c": 12.327, "alpha": 99.58, "beta": 99.46, "gamma": 99.53}, "sites": [["Sc", "1a", 0, 0, 0], ["Sc", "1a", -0.0036, 1.0004, 0.4964], ["Sc", "1a", 0.2786, 0.214, 0.3143], ["Sc", "1a", 0.4565, 0.7519, 0.9606], ["Sc", "1a", 0.5304, 0.2878, 0.0876], ["Sc", "1a", 0.5275, 0.2788, 0.5841], ["Sc", "1a", 0.7449, 0.9214, 0.7268], ["Sc", "1a", 0.816, 0.4629, 0.3524], ["Zr", "1a", 0.1322, 0.5998, 0.6533], ["Zr", "1a", 0.1349, 0.6007, 0.1558], ["Zr", "1a", 0.2754, 0.2128, 0.8136], ["Zr", "1a", 0.4465, 0.7428, 0.4632], ["Zr", "1a", 0.7478, 0.9195, 0.2256], ["Zr", "1a", 0.8236, 0.4719, 0.8517], ["O", "1a", 0.0364, 0.6647, 0.9961], ["O", "1a", 0.0547, 0.667, 0.4943], ["O", "1a", 0.0765, 0.9292, 0.2027], ["O", "1a", 0.08, 0.9204, 0.7092], ["O", "1a", 0.1988, 0.286, 0.1084], ["O", "1a", 0.1977, 0.2773, 0.617], ["O", "1a", 0.2158, 0.5406, 0.8192], ["O", "1a", 0.2352, 0.5471, 0.3163], ["O", "1a", 0.3167, 0.0249, 0.4445], ["O", "1a", 0.3166, 0.0271, 0.9418], ["O", "1a", 0.4545, 0.7101, 0.1262], ["O", "1a", 0.4558, 0.7009, 0.6283], ["O", "1a", 0.5606, 0.1808, 0.2462], ["O", "1a", 0.5592, 0.1841, 0.7476], ["O", "1a", 0.559, 0.4283, 0.4488], ["O", "1a", 0.5593, 0.4272, 0.9443], ["O", "1a", 0.707, 0.7851, 0.3674], ["O", "1a", 0.7129, 0.7837, 0.8648], ["O", "1a", 0.7196, 0.0301, 0.0673], ["O", "1a", 0.7156, 0.0203, 0.5669], ["O", "1a", 0.811, 0.5082, 0.6855], ["O", "1a", 0.81, 0.5276, 0.1884], ["O", "1a", 0.9563, 0.1883, 0.8686], ["O", "1a", 0.957, 0.1844, 0.3671]], "relaxed_in": "r²SCAN", "starting_structure": "a calculated one from the Materials Project"}, "values": {"r²SCAN_gap_without_the_coupling_eV": 4.58, "r²SCAN_gap_with_the_coupling_eV": 4.58, "valence_top_at": "near k = (0.33, −0.25, 0.17)", "conduction_bottom_at": "near k = (−0.46, 0.54, 0.08)", "valence_spin_splitting_meV": 4, "conduction_spin_splitting_meV": 1, "conduction_spin_splitting_coefficient_α_eV_Å": "under 0.05"}, "ground_state": {"method": "r²SCAN", "program": "dft", "energy_above_hull_meV_per_atom": 20, "magnetic_order": "none"}, "notes_on_the_results": {"notes": ["Without the coupling, neither edge is a threefold level that lies clear of the other bands, so no split-off energy is given.", "Spins at the valence edge: the band's two branches lie 3.5 meV apart. The edge is a valley away from the k-points at which time reversal makes them meet, so it has no linear coefficient.", "Spins at the conduction edge: the band's two branches lie 1.0 meV apart. The edge lies 0.090 Å⁻¹ from the zone-boundary point k = (0.5, −0.5, 0), where time reversal makes them meet, and under 1 meV lower than the band there. Near that point they have no splitting that is linear in k, or one with a coefficient under 0.05 eV Å. The fit gives about 0.006, which is too small to be resolved here."]}, "run_times": {"this_property": ["r²SCAN+SOC single point with band energies (38 atoms, 24 k-points, with a search for the band edges over many further k-points): 4.0 min on 16 vCPUs (AMD EPYC)."]}}